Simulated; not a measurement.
{"formula": "MnPS3", "space_group": "P2_1/c", "property": "magnetic ordering temperature, exchange couplings and magnons", "method": {"name": "r²SCAN linear response, with a classical Monte Carlo", "program": "The DFT code and UppASD 6.0.2"}, "notes": ["The spins are turned slightly, with all the electrons free to relax, and the energy is mapped on E = −Σ J e·e over pairs of unit vectors, so a positive J favours parallel spins.", "The magnons are from linear spin-wave theory without anisotropy.", "The Curie–Weiss temperature is much rougher than an ordering temperature, and can have the wrong sign where couplings compete.", "A coupling's neighbours are the number of such pairs that an atom of its first site has, on average.", "With the same couplings, quantum spins S would have mean-field and Curie–Weiss temperatures (S + 1)/S times as large as these classical ones.", "The remaining notes are on the crystal's structure and ground state.", "r²SCAN can choose the wrong magnetic order, or give one to a crystal that really has none."], "caution": "The crystal's structure or ground state is in some doubt; see the notes after the results.", "structure": {"cell": {"a": 6.437, "b": 5.841, "c": 12.31, "beta": 115.16}, "sites": [["Mn", "4e", 0.1909, 0.0148, 0.1664], ["P", "4e", 0.3465, 0.5668, 0.4213], ["S", "4e", 0.1509, 0.2032, 0.8301], ["S", "4e", 0.1625, 0.746, 0.4912], ["S", "4e", 0.4891, 0.7374, 0.8342]], "relaxed_in": "r²SCAN", "starting_structure": "a calculated one from the Open Quantum Materials Database"}, "values": {"neel_temperature_K": 121, "mean_field_temperature_K": 170, "curie_weiss_temperature_K": -181, "model_keeps_the_order": true, "magnon_bandwidth_meV": 18, "fastest_magnon_speed_km_per_s": 9.6, "slowest_magnon_speed_km_per_s": 6.3, "mean_spins_with_what_they_induce_μB": {"Mn": 4.94}, "chief_couplings": [{"pair": "Mn–Mn", "distance_Å": 3.78, "neighbours": 1, "spins": "opposed", "J_meV": -4.1}, {"pair": "Mn–Mn", "distance_Å": 4.65, "neighbours": 2, "spins": "opposed", "J_meV": -8.3}, {"pair": "Mn–Mn", "distance_Å": 4.81, "neighbours": 2, "spins": "opposed", "J_meV": -9.1}, {"pair": "Mn–Mn", "distance_Å": 6.81, "neighbours": 1, "spins": "opposed", "J_meV": -3.7}, {"pair": "Mn–Mn", "distance_Å": 6.81, "neighbours": 1, "spins": "opposed", "J_meV": -0.2}, {"pair": "Mn–Mn", "distance_Å": 7.43, "neighbours": 2, "spins": "parallel", "J_meV": -0.29}, {"pair": "Mn–Mn", "distance_Å": 8.06, "neighbours": 1, "spins": "opposed", "J_meV": -1.4}, {"pair": "Mn–Mn", "distance_Å": 9.58, "neighbours": 1, "spins": "opposed", "J_meV": -1.1}]}, "measured": ["Measured on MnPS3 (C2/m): Curie-Weiss temperature -217 K.", "Measured on MnPS3 (C2/m): Néel temperature 78 K.", "Measured on MnPS3 (monoclinic, C2/m): Néel temperature 78.6 K.", "Measured on MnPS3 (C2/m): highest magnon energy 11.55 meV (at 1.8 K, by inelastic neutron scattering, on a single crystal)."], "ground_state": {"method": "r²SCAN", "program": "dft", "energy_above_hull_meV_per_atom": 40, "magnetic_order": "antiferromagnetic"}, "notes_on_the_results": {"notes": ["In this calculation it is an insulator.", "All of one atom's couplings add up to: Mn +43.8 meV. In such a sum each counts as positive where it favours this order. The model fades them out between 7 and 14 Å, and each sum is of the faded ones, though the chief couplings are given whole. In the model, parallel spins lie 45 meV per spin above this order, with the structure held.", "In the model this order is stable against every small turn, so no spiral, canting or other order lies lower.", "The response is on a k-mesh of 48 points, with a smearing of 0.05 eV.", "For Cr, Mn, Fe and Ni, r²SCAN's couplings are usually too strong (judging by Alaei et al., arXiv:2504.15764). Classical spins order too low, which partly hides that in the temperature.", "The remaining notes are on the crystal's structure and ground state.", "The crystal lies 40 meV per atom above another structure of this formula, one from the Materials Project in space group C2/m.", "Without a U, the gap in r²SCAN of a compound with moments on an open d shell can be several times too narrow."]}, "run_times": {"this_property": ["r²SCAN single point (20 atoms, 36 k-points, spin-polarised, light settings): 10 s on 16 vCPUs (Intel Xeon).", "r²SCAN single point with exchange couplings (20 atoms, 48 k-points, spin-polarised): 5.3 min on 16 vCPUs (Intel Xeon).", "UppASD, classical Heisenberg Monte Carlo temperature scan with the model's ground state and spin waves (4 spins and 222 couplings per cell, supercells of some thousands of spins): 2.5 min on 2 vCPUs (AMD EPYC).", "Together these used 92 vCPU-minutes."]}}